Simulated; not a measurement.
{"formula": "MoNi9In2", "space_group": "P4/mmm", "property": "magnetic ground state among collinear orders", "method": {"name": "r²SCAN", "program": "dft", "known_error": "On metals of V to Ni other than oxides and halides in our tests, it told rightly whether a magnet has a net moment or is an antiferromagnet in 82 of 96, made strong magnets' net moments 14% too large on average, and gave moments to 13 of 22 that have no magnetic order. Its competing phases and elements may have used any of our builds. Put on one zero, their energies agreed within 0.13 meV per atom in nine of ten, but about one magnetic run in fifty ended in another state."}, "structure": {"cell": {"a": 3.658, "c": 10.965}, "sites": [["Mo", "1a", 0, 0, 0], ["Ni", "1c", 0.5, 0.5, 0], ["Ni", "2e", 0, 0.5, 0.5], ["Ni", "2h", 0.5, 0.5, 0.3285], ["Ni", "4i", 0, 0.5, 0.1549], ["In", "2g", 0, 0, 0.3318]], "relaxed_in": "r²SCAN", "starting_structure": "a calculated one, made by putting other elements into a structure from the Materials Project or the Crystallography Open Database and relaxing it with the learned potential PET-OMat"}, "values": {"magnetic_order": "none", "kind_of_order_is_decided_in_this_method": true, "net_moment_μB_per_formula_unit": 0.0}, "ground_state": {"method": "r²SCAN", "program": "dft", "energy_above_hull_meV_per_atom": 33}, "notes_on_the_results": {"notes": ["No lower state came from starting with parallel or opposed spins."]}}